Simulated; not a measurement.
{"formula": "Sc3CNS", "space_group": "P-3m1", "property": "Bader charges", "method": {"name": "r²SCAN, with Bader's analysis of the density", "program": "our DFT code", "known_error": "In our tests on over 100 crystals, our DFT code's and VASP's mean charges of an element differed by 0.01 e in the median, and by about 0.3 e at most, in perchlorates, where our DFT code's match a calculation with all the electrons."}, "notes": ["Sites are numbered by element in the order of the structure's list, and are given only where an element's atoms differ by 0.05 e or more.", "A Bader charge is not an oxidation state: in a salt it's usually smaller, and in an alloy it also counts how the atoms share the space.", "Our own script averages the atoms' charges, and gives any maximum of the density on a bond between two like atoms of a non-metal or metalloid to those atoms.", "Electrons between the atoms, as in an electride, count as an atom's unless the density has a maximum there."], "caution": "The crystal's structure or ground state is in some doubt; see the notes after the results.", "structure": {"cell": {"a": 3.346, "c": 17.237}, "sites": [["Sc", "1a", 0, 0, 0], ["Sc", "1b", 0, 0, 0.5], ["Sc", "2d", "1/3", "2/3", 0.1437], ["Sc", "2d", "1/3", "2/3", 0.3513], ["C", "2d", "1/3", "2/3", 0.5825], ["N", "2d", "1/3", "2/3", 0.9244], ["S", "2c", 0, 0, 0.2417]], "relaxed_in": "r²SCAN", "starting_structure": "a calculated one from the Open Quantum Materials Database"}, "values": {"mean_charges_e": {"Sc": 1.78, "C": -2.03, "N": -1.94, "S": -1.36}, "charges_of_unlike_sites_e": {"Sc1": 1.83, "Sc2": 1.77, "Sc3": 1.81, "Sc4": 1.72}, "mean_basin_volumes_Å3": {"Sc": 9.5, "C": 17.2, "N": 15.4, "S": 22.4}}, "ground_state": {"method": "r²SCAN", "program": "our DFT code", "energy_above_hull_meV_per_atom": 120, "magnetic_order": "ferromagnetic", "kind_of_order_is_decided_in_this_method": false}, "notes_on_the_results": {"notes": ["The remaining notes are on the crystal's structure and ground state.", "The magnetic order is undecided, since no order with opposed spins was tried. DFT often gives a metal weak moments that the real one lacks, so this one's may not be real."]}, "run_times": {"this_property": ["Our DFT code, r²SCAN single point with Bader charges (12 atoms, 576 k-points, spin-polarised): 24 s on 16 vCPUs (AMD EPYC)."]}}